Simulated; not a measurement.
{"formula": "Rb4PuF10", "space_group": "C2/m", "property": "orbital make-up of the electronic states", "method": {"name": "r²SCAN+U (U = 1 eV on Pu), with Löwdin's projections of the states", "program": "dft", "known_error": "We haven't tested it with a U on an f shell, and without a U another choice of orbitals often changes a share by 10 to 60% of itself, and typically moves a centre by 0.1 eV, or by 0.3 for an early metal's d and 0.7 for a metal's p."}, "notes": ["The DFT code projects the states on free atoms' orbitals, made orthogonal by Löwdin's method, and our own script averages over energy, so counts and shares are approximate.", "A shell's centre is the mean energy of the middle 80% of its filled states, over all its element's atoms, and its marks are the means around their 10% and 90% points. Its count includes its share of the bonds, so a formally empty shell has one too.", "What a shell has below the lowest energy that is counted, as in the 2s bands of N, O and F, is left out, so its count can be short.", "Energies are from the valence-band top, and states are counted down to −12 eV, or −17 for Rb 4p. A shell may have gaps between its marks, so its centre is a mean and needn't be a level. Weight in a distant band can pull a mark far out, and the centre too.", "The U lowers the filled states of the shell that it acts on and raises the empty ones, so these figures depend on its size.", "In reality the 5f states of Pu are much changed by spin–orbit coupling and by correlation, which are left out, so their figures are only a rough guide.", "The shares of the highest filled and the lowest empty state are means over any states that are degenerate with them. Those within 0.3 eV can differ, since a flatter band nearby can outweigh that state.", "The rest of the states lies in shells that aren't named, such as most elements' outer s, or in no orbital, as between the atoms. Most metals' empty p shells aren't projected on, so their neighbours' counts and shares take in part of that weight.", "The d shell of Pu is wide enough to take in part of the neighbours' states, so its weight in the filled states can be too high.", "These states are calculated without spin–orbit coupling, which would split Rb 4p.", "The remaining notes are on the crystal's structure and ground state.", "With spin–orbit coupling a gap in r²SCAN+U is usually too narrow, so it needn't be nearer the real one than the gap without.", "r²SCAN+U can choose the wrong magnetic order, or give one to a crystal that really has none."], "caution": "The crystal's structure or ground state is in some doubt; see the notes after the results.", "values": {"filled_shells": {"Rb 4p": {"electrons_per_atom": 6.0, "centre_eV": -6.86, "lower_mark_eV": -7.1, "upper_mark_eV": -6.3}, "Pu 6d": {"electrons_per_atom": 1.2, "centre_eV": -2.61, "lower_mark_eV": -3.4, "upper_mark_eV": -2.4}, "Pu 5f": {"electrons_per_atom": 4.4, "centre_eV": -1.1, "lower_mark_eV": -2.5, "upper_mark_eV": 0.0}, "F 2p": {"electrons_per_atom": 5.5, "centre_eV": -1.37, "lower_mark_eV": -2.7, "upper_mark_eV": -0.3}}, "shares_within_0.3_eV_of_the_valence_band_top_percent": {"F 2p": 73, "Pu 5f": 26, "the rest": 2}, "shares_within_0.3_eV_of_the_conduction_band_bottom_percent": {"F 2p": 96, "the rest": 3}, "shares_of_the_highest_filled_state_percent": {"Pu 5f": 58, "F 2p": 39, "the rest": 3}, "shares_of_the_lowest_empty_state_percent": {"F 2p": 96, "Pu 5f": 1, "the rest": 3}}, "structure": {"cell": {"a": 13.898, "b": 6.002, "c": 9.672, "beta": 132.94}, "sites": [["Rb", "4i", 0.2221, 0, 0.8377], ["Rb", "4i", 0.3902, 0, 0.5898], ["Pu", "2a", 0, 0, 0], ["F", "4h", 0, 0.1669, 0.5], ["F", "8j", 0.074, 0.2099, 0.9069], ["F", "8j", 0.1605, 0.2073, 0.2373]], "relaxed_in": "r²SCAN+U (U = 1 eV on Pu)", "starting_structure": "a calculated one from the Alexandria database"}, "ground_state": {"method": "r²SCAN+U", "program": "dft", "energy_above_hull_meV_per_atom": 21, "magnetic_order": "antiferromagnetic", "kind_of_order_is_decided_in_this_method": false}, "notes_on_the_results": {"notes": ["The highest energy at which Rb 4p holds most of the states is −6.49 eV, and the next band begins 2.65 eV above that.", "The remaining notes are on the crystal's structure and ground state.", "The crystal's relaxation began in space group I4/m with 15 atoms in the primitive cell, and didn't keep that symmetry.", "The ground state's moments on plutonium are the spins alone, without the orbital moments that spin–orbit coupling brings. The real moments on plutonium, and their order, may be quite different, or they may vanish.", "The magnetic order is undecided, since the lowest states are too close to rank with confidence.", "The gap depends on the order: in r²SCAN+U and on the same k-points, another state, with a net moment of 4.0 μB per formula unit, has a gap that is 0.07 eV narrower.", "Against the structure on which the magnetic orders were first compared, the lowest one's relaxation strains the crystal by up to 3.2% and shifts atoms by up to 0.50 Å.", "The electrons with a U may settle in several states, and this is the lowest that a search found in this cell."]}, "run_times": {"this_property": ["r²SCAN+U single point with density of states (30 atoms, 48 k-points, 384-point k-mesh for the density of states, spin-polarised): 5.1 min on 16 vCPUs (Intel Xeon)."]}}